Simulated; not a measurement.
{"formula": "Ba2Ca3InAl5", "space_group": "P-6m2", "property": "electric field gradients and quadrupole couplings", "method": {"name": "r²SCAN", "program": "dft", "known_error": "In our tests on 74 crystals, 83 quadrupole couplings of various elements lay typically 10% from the measured ones, and within 25% four times in five, though small ones can be far off."}, "notes": ["The gradients are for atoms at rest. Vzz is the tensor's principal value of largest size. A coupling is the size of eQVzz/h, for the isotope's tabulated quadrupole moment Q (Stone, IAEA, INDC(NDS)-0833, 2021). A site's number counts its element's sites in the structure's order.", "Spin–orbit coupling is left out, which can move the gradients at and beside In. In our tests it moved some heavy elements' by next to nothing, and Bi's in Bi₂Se₃ by over half."], "caution": "Some of these results are doubtful; see the notes after them.", "structure": {"cell": {"a": 5.77, "c": 10.803}, "sites": [["Ba", "2g", 0, 0, 0.1915], ["Ca", "1c", "1/3", "2/3", 0], ["Ca", "2i", "2/3", "1/3", 0.3357], ["In", "1e", "2/3", "1/3", 0], ["Al", "2h", "1/3", "2/3", 0.3065], ["Al", "3k", 0.1618, 0.8382, 0.5]], "relaxed_in": "r²SCAN", "starting_structure": "a calculated one from the Open Quantum Materials Database"}, "values": {"sites": {"Ba": {"Vzz_1e21_V_per_m2": null}, "Ca1": {"Vzz_1e21_V_per_m2": -0.36, "asymmetry": 0.0, "isotope": "43Ca", "quadrupole_coupling_size_MHz": 0.359, "highest_NQR_line_MHz": 0.077}, "Ca2": {"Vzz_1e21_V_per_m2": 0.68, "asymmetry": 0.0, "isotope": "43Ca", "quadrupole_coupling_size_MHz": 0.673, "highest_NQR_line_MHz": 0.144}, "In": {"Vzz_1e21_V_per_m2": 9.57, "asymmetry": 0.0, "isotope": "115In", "quadrupole_coupling_size_MHz": 179, "highest_NQR_line_MHz": 29.8}, "Al1": {"Vzz_1e21_V_per_m2": -0.77, "asymmetry": 0.0, "Vzz_axis": "along c", "isotope": "27Al", "quadrupole_coupling_size_MHz": 2.74, "highest_NQR_line_MHz": 0.821}, "Al2": {"Vzz_1e21_V_per_m2": -1.09, "asymmetry": 0.19, "Vzz_axis": "along c", "isotope": "27Al", "quadrupole_coupling_size_MHz": 3.86, "highest_NQR_line_MHz": 1.15}}}, "ground_state": {"method": "r²SCAN", "program": "dft", "energy_above_hull_meV_per_atom": 9, "magnetic_order": "none"}, "notes_on_the_results": {"notes": ["In 10²¹ V/m², Vzz comes out as −0.04 (asymmetry 0.00) at Ba. That isn't given as a value, since it changes much with the k-points.", "By Löwdin's projections, Al1's p orbital along the axis of Vzz holds 0.81 electrons, and the two across it 0.77 each on average; Al2's p orbital along the axis of Vzz holds 0.80 electrons, and the two across it 0.74 each on average. These counts move charge from anions to cations, so they compare only between sites with like neighbours, and to about 0.03 electron. In our tests an imbalance of under 0.2 electron followed the gradient poorly.", "At Ca1, Ca2 and In, a coarser mesh of k-points may change the gradient by up to a quarter, or by 0.04 × 10²¹ V/m² where it is small."]}, "run_times": {"this_property": ["r²SCAN single point with electric field gradients (11 atoms, 726 k-points): 12 s on 16 vCPUs (AMD EPYC).", "r²SCAN single point with electric field gradients (11 atoms, 405 k-points): 21 s on 4 vCPUs (AMD EPYC).", "r²SCAN single point (11 atoms, 405 k-points): 29 s on 4 vCPUs (AMD EPYC).", "Together these used 6.5 vCPU-minutes."]}}